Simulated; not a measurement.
{"formula": "Y2Ni4ZnSi3", "space_group": "P-4m2", "property": "relaxed structure and formation energy", "method": {"name": "r²SCAN", "program": "dft", "known_error": "On alloys and other crystals with few anions or none in our tests, it missed measured formation enthalpies by 0.05 eV per atom and volumes by 1.5% on average. Its competing phases and elements may have used any of our builds. Put on one zero, their energies agreed within 0.13 meV per atom in nine of ten, but about one magnetic run in fifty ended in another state."}, "notes": ["A learned potential took the relaxation's first steps, and DFT finished it. No distortion of lower symmetry was looked for, except any that an order of spins or orbitals brings, so the crystal may be unstable against one.", "The hull is built from a list of measured and predicted phases of these elements, in the same method. Most of those were relaxed by a learned potential and then loosely by DFT, which in a few left the potential's cell as it was.", "In our tests the cohesive energies of 22 transition metals missed by 0.4 eV per atom on average, and a compound carries its elements' errors in proportion.", "The states at the Fermi level are averaged over about 0.1 eV.", "A label such as Ni1 counts that element's sites, in the structure's order.", "Our list of phases has no other structure of this formula, so none was compared."], "values": {"formation_energy_eV_per_atom": -0.759, "energy_above_hull_meV_per_atom": 0, "cohesive_energy_eV_per_atom": 4.99, "band_gap_eV": 0.0, "states_at_fermi_level_per_eV_per_atom": 0.55, "unenhanced_sommerfeld_coefficient_mJ_per_K2_per_mol_of_atoms": 1.29, "density_g_per_cm3": 6.25, "volume_Å3_per_atom": 14.94, "magnetic_order": "none", "dimensions_of_bonding": 3, "is_polar": false, "nearest_neighbours_Å": {"Ni–Si": 2.27, "Ni–Zn": 2.36, "Y–Ni": 3.02}, "neighbours": {"Y": "8 Ni (4 at 3.02 and 4 at 3.08 Å), 6 Si (4 at 3.03 and 2 at 3.10 Å) and 2 Zn at 3.10 Å [1 more Si at 3.55 Å]", "Ni1 and Ni2": "4 Si at 2.32 Å, 4 Ni at 2.81 Å and 4 Y at 3.08 Å", "Ni3": "3 Si (1 at 2.27 and 2 at 2.36 Å), 2 Zn at 2.36 Å and 4 Y at 3.02 Å", "Zn": "4 Ni at 2.36 Å, 4 Si at 2.81 Å and 4 Y at 3.10 Å [distorted cuboctahedron]", "Si1": "4 Ni at 2.36 Å, 4 Zn at 2.81 Å and 4 Y at 3.10 Å [distorted cuboctahedron]", "Si2": "5 Ni (1 at 2.27 and 4 at 2.32 Å) and 4 Y at 3.03 Å [1 more Y at 3.55 Å]"}, "shortest_distances_of_other_pairs_Å": {"Si–Si": 3.7, "Y–Y": 3.97, "Zn–Zn": 3.97}, "lowest_mixture_of_other_formulas": [{"formula": "YNi2Si2", "space_group": "I4/mmm", "share_of_atoms": 0.611, "formation_energy_eV_per_atom": -0.873, "structure_is_from": "the Materials Project"}, {"formula": "YNi2Zn3", "space_group": "P6/mmm", "share_of_atoms": 0.2, "formation_energy_eV_per_atom": -0.407, "structure_is_by_analogy": true}, {"formula": "Y3Ni4Si4", "space_group": "Immm", "share_of_atoms": 0.122, "formation_energy_eV_per_atom": -0.854, "structure_is_by_analogy": true}, {"formula": "YNi4Si", "space_group": "Cmmm", "share_of_atoms": 0.067, "formation_energy_eV_per_atom": -0.588, "structure_is_from": "the Materials Project"}], "energy_above_that_mixture_meV_per_atom": 0}, "structure": {"cell": {"a": 3.971, "c": 9.471}, "sites": [["Y", "2g", 0, 0.5, 0.2484], ["Ni", "1a", 0, 0, 0], ["Ni", "1b", 0.5, 0.5, 0], ["Ni", "2g", 0, 0.5, 0.6338], ["Zn", "1c", 0.5, 0.5, 0.5], ["Si", "1d", 0, 0, 0.5], ["Si", "2g", 0, 0.5, 0.8731]], "relaxed_in": "r²SCAN", "before_relaxation": {"source": "a calculated one from the Alexandria database", "space_group": "P-4m2", "cell": {"a": 3.996, "c": 9.566}, "sites": [["Y", "2g", 0, 0.5, 0.2483], ["Ni", "1a", 0, 0, 0], ["Ni", "1b", 0.5, 0.5, 0], ["Ni", "2g", 0, 0.5, 0.6353], ["Zn", "1c", 0.5, 0.5, 0.5], ["Si", "1d", 0, 0, 0.5], ["Si", "2g", 0, 0.5, 0.8734]]}}, "notes_on_the_results": {"notes": ["The formation energy is relative to hcp Y (ferromagnetic in r²SCAN, unlike the real metal; the moments lower that metal by about 40 meV per Y atom), ferromagnetic fcc Ni, hcp Zn and diamond Si.", "No lower state came from starting with parallel or opposed spins."]}, "run_times": {"relaxation_and_ground_state": ["The learned potential PET-OMat, first guess at the structure, which DFT may not use (10 atoms): 7 s on 4 vCPUs (Intel Xeon).", "r²SCAN single point, 7 runs (10 atoms): from 13 s (256 k-points, light settings) to 29 s (256 k-points, spin-polarised, light settings) on 4 vCPUs (AMD EPYC), summing to 2.5 min.", "r²SCAN single point, 3 runs (20 atoms, 128 k-points, spin-polarised, light settings): 23 to 28 s each on 16 vCPUs (AMD EPYC), summing to 77 s.", "r²SCAN relaxation (10 atoms, 256 k-points, 5 steps): 28 s on 4 vCPUs (AMD EPYC).", "r²SCAN single point with band energies (10 atoms, 294 k-points, bands at 156 k-points): 9 s on 16 vCPUs (AMD EPYC).", "Together these used 35 vCPU-minutes."]}}